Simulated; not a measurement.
{"formula": "NbNiRuPt", "space_group": "Pmmm", "property": "plasma frequency and Fermi velocity", "method": {"name": "r²SCAN", "program": "The DFT code and BoltzTraP2 26.3.1", "known_error": "In our tests on 28 metals, its plasma frequencies missed the measured ones by 13% in the median and were mostly too high, most of all in the magnets Fe and FeSn, at 1.7 and 2.6 times the measured."}, "notes": ["BoltzTraP2 interpolated the bands from 576 irreducible k-points. The sums over the Fermi surface are at 300 K, without spin–orbit coupling. The plasma frequency is Drude's, unscreened. All electrons are taken to have one mean free path λ, which isn't calculated. Correlations that make electrons heavier are left out.", "These are the figures of the magnetic order that is given, and can change much with that order.", "The remaining notes are on the crystal's structure and ground state.", "r²SCAN can give a metal moments that are too large, or that the real one lacks, and can choose the wrong order."], "values": {"plasma_frequency_eV": 4.19, "rms_fermi_velocity_1e5_m_per_s": 5.05, "resistivity_times_mean_free_path_1e-16_ohm_m2": 15.9, "lowest_plasma_frequency_eV": 3.48, "highest_plasma_frequency_eV": 5.17, "resistivity_times_mean_free_path_along_best_axis_1e-16_ohm_m2": 11.0, "resistivity_times_mean_free_path_along_worst_axis_1e-16_ohm_m2": 22.3, "spin_polarisation_of_current_percent": -27}, "structure": {"cell": {"a": 3.716, "b": 3.769, "c": 4.028}, "sites": [["Nb", "1a", 0, 0, 0], ["Ni", "1g", 0, 0.5, 0.5], ["Ru", "1f", 0.5, 0.5, 0], ["Pt", "1d", 0.5, 0, 0.5]], "relaxed_in": "r²SCAN", "starting_structure": "a calculated one from the Alexandria database"}, "ground_state": {"method": "r²SCAN", "program": "dft", "energy_above_hull_meV_per_atom": 17, "magnetic_order": "ferromagnetic"}, "notes_on_the_results": {"notes": ["The plasma frequency is 5.17 eV along c, 3.70 along b and 3.48 along a, with a root mean square of 4.19.", "The resistivity times λ is 11.0 × 10⁻¹⁶ Ω m² along c, 18.8 along b and 22.3 along a, with a harmonic mean of 15.9.", "The mean plasma frequency is 2.53 eV for the majority spin and 3.34 eV for the minority spin, which add in squares. In these sums the two spins have 0.10 and 0.27 states per eV and atom, with root-mean-square velocities of 5.80 and 4.74 × 10⁵ m/s. With one relaxation time, the current's spin polarisation is 27%, in favour of the minority spin."]}, "run_times": {"this_property": ["r²SCAN single point with band energies, 3 runs (4 atoms, 4,050 k-points, spin-polarised): from 17 s (bands at 576 k-points) to 25 s (bands at 320 k-points) on 16 vCPUs (AMD EPYC), summing to 62 s.", "BoltzTraP2, band interpolation and Boltzmann transport, 2 runs (4 atoms): 11 s (12 bands, 225 irreducible k-points) and 17 s (13 bands, 576 irreducible k-points) on 4 vCPUs (AMD EPYC).", "Together these used 18 vCPU-minutes."]}}